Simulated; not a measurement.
{"material": "amorphous Zr₂Al₂O₇", "defect": "Ge in place of Al", "method": "These results are calculated by density functional theory, in the hybrid HSE06 unless a key names another functional. The film is modelled by 6 periodic cells, with no surface, which were chosen from 8 for a low energy and a wide gap. First the learned potential PET-MAD-S 1.6 quenched them from the melt at about 60 K/ps, with springs to keep hot anions from pairing. r²SCAN then aged each by keeping whichever of over 100 local disturbances lowered it, and r²SCAN+rVV10 relaxed it to zero stress. Plain r²SCAN then relaxed its atoms once more. Each site is a random Al atom of a cell. The film only relaxes about the defect, and isn't melted or annealed with it, so an impurity that was there during growth may be bonded otherwise. Our plane-wave PAW DFT code relaxed each charge at fixed volume and spin, first in r²SCAN (500 eV) from distorted starts and from the neighbouring charges' structures, and then in HSE06 (450 eV) from the best of those, at Γ. Spin–orbit coupling and zero-point motion are left out. Charged cells have Kumagai and Oba's correction, and vertical levels that of Gake et al., both in our own code, with the film's dielectric constants from perturbation theory in r²SCAN, at Γ in one to three of its cells.", "known_error": "In our tests, mostly on vacancies, H and main-group guests in oxides and nitrides, a site's thermodynamic level in HSE06 moved by 0.05 eV in VASP at the same structures (root mean square), by 0.2 in a cell four times as large, and by 0.2 with 60% more starts, which moved a mean of six sites by 0.1. Most hardly moved, and a few by 1 eV or more. Those starts moved HSE06's vertical levels by 0.4 eV, and formation energies in both HSE06 and r²SCAN by 0.2, apart from two sites in Si₃N₄. Where we compared them, HSE06's gaps of such cells lay from about 1.5 eV under measured ones (SiO₂ and AlN) to about 1 over (Nb₂O₅), so whether a level near an edge is in a real film's gap isn't settled.", "check_against_measurements": "In HSE06, eleven vertical levels in amorphous oxides were 0.9 eV from measured absorption, photoemission and detrapping energies (root mean square), which misses our bar of 0.6, though an absorption also has the attraction that these leave out. The error in a change was 1.2 eV, against 2.1 for predicting none. HSE06's thermodynamic levels in two silicate glasses failed against redox potentials in melts: under 80% of pairs were in order, and changes were worse than predicting none. A melt compensates each charge and these cells don't, and the errors follow the defect's charge, by about 1 eV for each unit.", "definitions": "A level is the Fermi level at which two relaxed charges are equal in energy, whatever barrier lies between them. A vertical level keeps the atoms of its first charge, and has no attraction between electron and hole. Each method's edges are its own highest filled and lowest empty levels of the same cell with nothing added. They can be tail states, and they and the film's own traps can lie on the miscoordinated atoms that a fast quench leaves. U is the level at which a charge gains an electron less that at which it loses one. It is given only at sites where every carrier is on or beside the defect, and the spin on the Ge changes in both steps with no bond between anions made or broken, so its mean needn't be the difference of the mean levels. A carrier counts as spread if under about half of it lies in a sphere of 15 atoms' volume. So small a cell can't hold a shallow, hydrogen-like state. A state with no unpaired electron is spin-restricted. Each method has its own state of each charge, which is the lowest that it found, except that one with a spread carrier has to be 0.7 eV lower to count, and one with a carrier trapped elsewhere 0.5 eV. Charges that weren't tried can be lower, as the film itself can trap further carriers. A bond is any contact within 0.45 Å of the covalent radii's sum that no third atom bridges at over 80°. Formation energies have the Fermi level at the method's own valence edge, and exchange atoms with Ge and fcc Al. They leave out what the glass itself gained, where undoing the defect shows a gain. If the Ge held all the change, its formal valence would be the charge plus 3. An atom's spin or share is that in its Voronoi cell.", "charges_tried": ["+1", "0", "−1"], "site": "2 of 6", "place_angstrom": [2.34, 6.41, 5.36], "bonds_of_the_Al_that_was_there_in_r2scan": "O at 1.78, O at 1.83, O at 1.84, O at 1.85, O at 1.87 Å", "the_host_cells_atoms_by_number_of_bonds_in_r2scan": {"Al": {"4": 7, "5": 10, "6": 3}, "O": {"2": 1, "3": 44, "4": 24, "5": 1}, "Zr": {"5": 1, "6": 4, "7": 10, "8": 5}}, "structure_before_relaxing_made_from_the_r2scan_host": {"lattice_angstrom": [[10.906, -0.056, -0.169], [-0.057, 10.584, 0.031], [-0.17, 0.031, 10.558]], "positions_angstrom": {"Al1": [3.55, 3.93, 9.39], "Al2": [6.1, 5.06, 1.66], "Al3": [6.37, 8.73, 8.16], "Al4": [7.37, 2.56, -0.12], "Al5": [3.26, 8.27, 7.89], "Al6": [9.19, 10.02, 7.3], "Al7": [7.34, 7.09, 10.39], "Al8": [6.21, 3.18, 7.43], "Al9": [3.85, 9.82, 2.45], "Al10": [1.69, 1.82, 9.35], "Al11": [5.55, 7.2, 3.31], "Al12": [10.15, 10.46, 10.35], "Al13": [8.52, 5.2, 7.94], "Al14": [10.39, 1.71, 5.35], "Al15": [9.75, 10.48, 2.83], "Al16": [2.32, 9.44, 0.17], "Al17": [3.51, 9.02, 5.2], "Al18": [0.51, 7.87, 9.12], "Al19": [1.7, 11.08, 6.83], "O20": [8.63, 7.05, 11.61], "O21": [9.28, 9.27, 5.56], "O22": [7.06, 4.76, 7.01], "O23": [3.32, 0.02, 4.25], "O24": [10.43, 8.75, 7.73], "O25": [4.67, 5.93, 2.3], "O26": [8.99, 6.41, 6.73], "O27": [6.18, 1.02, -0.25], "O28": [7.41, 1.8, 1.68], "O29": [6.36, 7.21, 7.3], "O30": [5.49, 0.22, 2.3], "O31": [6.04, 6.27, 0.26], "O32": [1.94, 3.55, 8.69], "O33": [9.99, 4.17, 8.03], "O34": [9.24, 3.93, 2.27], "O35": [2.39, 9.46, 6.8], "O36": [4.09, 9.04, 0.71], "O37": [6.7, 1.2, 4.71], "O38": [6.93, 7.88, 4.49], "O39": [4.21, 8.38, 3.57], "O40": [0.64, 4.02, 0.69], "O41": [9.15, 10.62, 1.08], "O42": [0.5, 9.16, -0.08], "O43": [4.7, 9.33, 8.39], "O44": [0.96, 0.86, 5.25], "O45": [6.14, 3.69, 0.49], "O46": [4.06, 6.75, 8.67], "O47": [0.84, 3.34, 3.15], "O48": [7.54, 2.78, 8.6], "O49": [1.65, 8.02, 4.74], "O50": [10.92, 3.38, 5.59], "O51": [9.26, 1.2, 6.61], "O52": [9.32, 6.59, 4.29], "O53": [0.67, 1.4, 7.9], "O54": [0.88, 6.72, 7.64], "O55": [3.35, 5.02, 0.09], "O56": [2.49, 0.24, 9.57], "O57": [-0.05, 6.53, 10.08], "O58": [3.41, 3.38, 2.35], "O59": [6.54, 8.3, 1.95], "O60": [11.32, 0.77, 2.28], "O61": [11.07, 1.51, 10.19], "O62": [7.11, 5.95, 2.95], "O63": [2.27, 8.2, 9.41], "O64": [4.89, 4.11, 8.3], "O65": [5.38, 5.88, 4.95], "O66": [2.07, 9.42, 2.02], "O67": [2.35, 6.92, 1.37], "O68": [2.64, 5.55, 3.83], "O69": [3.66, 2.33, 10.12], "O70": [8.97, 2.99, 10.47], "O71": [9.2, 0.17, 8.93], "O72": [9.46, 1.5, 3.8], "O73": [3.62, 7.45, 6.23], "O74": [7.02, 8.71, 9.83], "O75": [3.27, 2.56, 4.76], "O76": [5.43, 3.31, 5.74], "O77": [3.28, 1.29, 7.22], "O78": [8.42, 4.11, 4.71], "O79": [0.2, 5.95, 2.46], "O80": [8.19, 5.76, 9.53], "O81": [10.3, 8.76, 2.85], "O82": [5.84, 3.52, 2.98], "O83": [8.05, 9.89, 3.18], "O84": [5.15, 9.82, 5.7], "O85": [5.7, 1.45, 7.48], "O86": [7.44, 9.72, 7.21], "O87": [2.92, 5.02, 6.4], "O88": [0.59, 5.84, 5.43], "O89": [3.26, 0.96, 1.84], "Zr90": [4.24, 4.26, 4.19], "Zr91": [4.08, 6.97, 0.2], "Zr92": [8.42, 7.77, 2.87], "Zr93": [4.92, 5.83, 7.11], "Zr94": [7.63, 2.58, 3.56], "Zr95": [2.12, 1.52, 3.42], "Zr96": [1.18, 7.86, 2.78], "Zr97": [10.49, 2.47, 1.46], "Zr98": [7.51, 5.91, 5.24], "Zr99": [4.69, 1.32, 5.65], "Zr100": [6.97, 10.15, 1.22], "Zr101": [7.13, 9.82, 5.18], "Zr102": [10.48, 7.59, 5.98], "Zr103": [9.57, 2.16, 8.51], "Zr104": [4.47, 0.68, 8.89], "Zr105": [0.96, 4.65, 7.22], "Zr106": [4.93, 2.12, 1.46], "Zr107": [10.36, 4.63, 3.93], "Zr108": [2.13, 4.92, 1.82], "Zr109": [9.77, 5.38, 10.95], "Ge110": [2.34, 6.41, 5.36]}}, "gap_in_hse06_ev": 5.45, "gap_in_r2scan_ev": 4.21, "levels": [{"charges": "+1/0", "above_valence_edge_in_hse06_ev": 4.67, "below_conduction_edge_in_hse06_ev": 0.77, "above_valence_edge_in_r2scan_ev": 3.84}, {"charges": "0/−1", "above_valence_edge_in_hse06_ev": 3.11, "below_conduction_edge_in_hse06_ev": 2.33, "above_valence_edge_in_r2scan_ev": 2.35}, {"charges": "+1/−1", "above_valence_edge_in_hse06_ev": 3.89, "below_conduction_edge_in_hse06_ev": 1.55, "above_valence_edge_in_r2scan_ev": 3.1}], "vertical_levels": [{"from_charge": "0", "to_charge": "+1", "above_valence_edge_in_hse06_ev": 2.02, "below_conduction_edge_in_hse06_ev": 3.43}, {"from_charge": "0", "to_charge": "−1", "above_valence_edge_in_hse06_ev": 4.81, "below_conduction_edge_in_hse06_ev": 0.64}, {"from_charge": "−1", "to_charge": "0", "above_valence_edge_in_hse06_ev": 1.56, "below_conduction_edge_in_hse06_ev": 3.88}], "u_by_charge_in_hse06_ev": {"0": -1.56}, "states_in_hse06": [{"charge": "+1", "unpaired_electrons": 0, "lowest_of_the_charges_tried_at_fermi_levels": "below 3.89 eV", "formation_energy_in_r2scan_ev": 2.16, "correction_included_in_hse06_ev": 0.19, "bonds_of_the_added_Ge": "O at 1.76, O at 1.81, O at 1.84, O at 1.84, O at 1.87 Å", "other_minima": [{"uncorrected_energy_over_this_in_hse06_ev": 0.13, "unpaired_electrons": 0}], "unpaired_electrons_tried_in_either_method": [0], "starts": {"HSE06": 2, "r²SCAN": 9}, "largest_force_ev_per_angstrom": 0.017}, {"charge": "0", "unpaired_electrons": 1, "carriers": "on or beside the defect", "formation_energy_in_r2scan_ev": 6.0, "bonds_of_the_added_Ge": "O at 1.80, O at 1.86, O at 1.88, O at 2.04 Å", "atoms_with_most_spin": [{"atom": "Ge110", "spin": 0.43}, {"atom": "O49", "spin": 0.17, "from_the_added_atom_angstrom": 2.0, "bonds": "Zr at 1.99, Ge at 2.04, Zr at 2.21 Å"}, {"atom": "O87", "spin": 0.12, "from_the_added_atom_angstrom": 1.9, "bonds": "Ge at 1.86, Zr at 2.20, Zr at 2.43, Zr at 2.82 Å"}, {"atom": "O73", "spin": 0.11, "from_the_added_atom_angstrom": 2.5, "bonds": "Al at 1.83, Al at 1.85, Zr at 2.06 Å"}], "unpaired_electrons_tried_in_either_method": [1], "starts": {"HSE06": 1, "r²SCAN": 11}, "largest_force_ev_per_angstrom": 0.047, "relaxed_positions_of_atoms_that_moved_over_0.15_angstrom": {"Al3": [6.44, 8.92, 8.43], "Al5": [3.37, 8.35, 7.99], "Al7": [7.24, 7.04, 10.11], "Al10": [1.54, 1.74, 9.19], "Al17": [3.78, 9.07, 5.33], "Al19": [1.76, 10.99, 6.72], "O20": [8.47, 6.99, 11.54], "O29": [6.52, 7.17, 8.27], "O43": [4.75, 9.45, 8.55], "O46": [3.97, 6.77, 8.79], "O49": [1.18, 7.98, 4.68], "O53": [0.65, 1.23, 7.76], "O59": [6.46, 8.3, 2.11], "O69": [3.88, 2.4, 10.16], "O73": [4.17, 7.69, 6.49], "O74": [7.09, 8.88, 10.09], "O81": [10.19, 8.77, 2.62], "O84": [5.3, 9.94, 5.74], "Zr93": [5.06, 6.02, 7.29], "Zr96": [1.04, 7.89, 2.69], "Zr98": [7.56, 5.8, 5.12]}}, {"charge": "−1", "unpaired_electrons": 0, "carriers": "on or beside the defect", "lowest_of_the_charges_tried_at_fermi_levels": "above 3.89 eV", "formation_energy_in_r2scan_ev": 8.35, "correction_included_in_hse06_ev": -0.02, "bonds_of_the_added_Ge": "O at 1.85, O at 1.90, O at 1.98 Å", "unpaired_electrons_tried_in_either_method": [0, 2], "starts": {"HSE06": 1, "r²SCAN": 31}, "largest_force_ev_per_angstrom": 0.045, "relaxed_positions_of_atoms_that_moved_over_0.15_angstrom": {"Al3": [6.45, 8.92, 8.45], "Al5": [3.4, 8.35, 8.02], "Al7": [7.23, 7.01, 10.11], "Al10": [1.53, 1.74, 9.16], "Al17": [3.78, 9.01, 5.33], "Al19": [1.75, 10.94, 6.7], "O20": [8.42, 6.9, 11.55], "O29": [6.52, 7.17, 8.31], "O35": [2.47, 9.32, 6.74], "O41": [9.13, 10.86, 1.05], "O43": [4.76, 9.45, 8.61], "O46": [3.95, 6.75, 8.82], "O49": [0.77, 8.27, 4.6], "O53": [0.65, 1.2, 7.75], "O54": [0.75, 6.67, 7.7], "O57": [-0.09, 6.66, 10.2], "O59": [6.46, 8.3, 2.09], "O61": [11.0, 1.56, 10.06], "O67": [2.34, 6.87, 1.52], "O68": [2.56, 5.24, 3.87], "O69": [3.88, 2.41, 10.16], "O73": [4.33, 7.75, 6.58], "O74": [7.11, 8.87, 10.11], "O81": [10.09, 8.77, 2.37], "O84": [5.29, 9.94, 5.73], "O87": [2.96, 5.16, 6.51], "Zr93": [5.06, 6.02, 7.31], "Zr96": [0.94, 7.92, 2.69], "Zr98": [7.55, 5.8, 5.12], "Ge110": [2.45, 6.48, 5.24]}}]}